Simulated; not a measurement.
{"formula": "Pd4As", "space_group": "P-42_1c", "property": "electric field gradients and quadrupole couplings", "method": {"name": "r²SCAN", "program": "dft", "known_error": "In our tests on 74 crystals, 83 quadrupole couplings of various elements lay typically 10% from the measured ones, and within 25% four times in five, though small ones can be far off."}, "notes": ["The gradients are for atoms at rest. Vzz is the tensor's principal value of largest size. A coupling is the size of eQVzz/h, for the isotope's tabulated quadrupole moment Q (Stone, IAEA, INDC(NDS)-0833, 2021)."], "caution": "The crystal's structure or ground state is in some doubt; see the notes after the results.", "structure": {"cell": {"a": 5.209, "c": 5.706}, "sites": [["Pd", "8e", 0.1245, 0.2668, 0.3458], ["As", "2a", 0, 0, 0]], "relaxed_in": "r²SCAN", "starting_structure": "a calculated one from the Alexandria database"}, "values": {"sites": {"Pd": {"Vzz_1e21_V_per_m2": null}, "As": {"Vzz_1e21_V_per_m2": -0.48, "asymmetry": 0.0, "Vzz_axis": "along c", "isotope": "75As", "quadrupole_coupling_size_MHz": 3.59, "highest_NQR_line_MHz": 1.79}}}, "ground_state": {"method": "r²SCAN", "program": "dft", "energy_above_hull_meV_per_atom": 11, "magnetic_order": "none"}, "notes_on_the_results": {"notes": ["In 10²¹ V/m², Vzz comes out as +4.55 (asymmetry 0.23) at Pd. That isn't given as a value, since it's what is left of large parts that cancel, on which our codes have disagreed.", "By Löwdin's projections, As's p orbital along the axis of Vzz holds 1.15 electrons, and the two across it 1.14 each on average. These counts move charge from anions to cations, so they compare only between sites with like neighbours, and to about 0.03 electron. In our tests an imbalance of under 0.2 electron followed the gradient poorly.", "The remaining notes are on the crystal's structure and ground state.", "Learned potentials relaxed some other structures of this formula and put them higher, and DFT didn't calculate them, so one may still be lower."]}, "run_times": {"this_property": ["r²SCAN single point with electric field gradients (10 atoms, 2,420 k-points): 22 s on 16 vCPUs (AMD EPYC).", "r²SCAN single point with electric field gradients (10 atoms, 1,152 k-points): 54 s on 4 vCPUs (AMD EPYC).", "r²SCAN single point (10 atoms, 588 k-points): 43 s on 4 vCPUs (AMD EPYC).", "Together these used 12 vCPU-minutes."]}}